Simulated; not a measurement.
{"formula": "YCo2Ge2", "space_group": "I4/mmm", "property": "electric field gradients and quadrupole couplings", "method": {"name": "r²SCAN", "program": "dft", "known_error": "In our tests on 74 crystals, none a known magnet or with a U, 83 quadrupole couplings lay typically 10% from the measured ones, but small ones can be far off, and in four salts with nearly degenerate d orbitals Fe's Mössbauer splittings were mostly 1.6 to 3 times too large."}, "notes": ["The gradients are for atoms at rest. Vzz is the tensor's principal value of largest size. A coupling is the size of eQVzz/h, for the isotope's tabulated quadrupole moment Q (Stone, IAEA, INDC(NDS)-0833, 2021).", "The gradients are those of the magnetic state, whose order, uneven filling of the orbitals or slight distortion can give a site a gradient or an asymmetry that the structure's symmetry forbids. Where it makes a site's atoms differ, the largest is given. An NQR line leaves out the hyperfine field of that order, which would split it.", "The remaining notes are on the crystal's structure and ground state.", "r²SCAN can give a metal moments that are too large, or that the real one lacks, and can choose the wrong order."], "caution": "Some of these results are doubtful; see the notes after them.", "structure": {"cell": {"a": 4.003, "c": 9.854}, "sites": [["Y", "2a", 0, 0, 0], ["Co", "4d", 0, 0.5, 0.25], ["Ge", "4e", 0, 0, 0.3693]], "relaxed_in": "r²SCAN", "starting_structure": "a calculated one from the Materials Project"}, "values": {"sites": {"Y": {"Vzz_1e21_V_per_m2": -2.96, "asymmetry": 0.35}, "Co": {"Vzz_1e21_V_per_m2": 2.22, "asymmetry": 0.93, "Vzz_axis": "at right angles to c", "isotope": "59Co", "quadrupole_coupling_size_MHz": 22.5, "highest_NQR_line_MHz": 4.38}, "Ge": {"Vzz_1e21_V_per_m2": 8.07, "asymmetry": 0.07, "isotope": "73Ge", "quadrupole_coupling_size_MHz": 38.3, "highest_NQR_line_MHz": 6.37}}}, "ground_state": {"method": "r²SCAN", "program": "dft", "energy_above_hull_meV_per_atom": 0, "magnetic_order": "antiferromagnetic"}, "notes_on_the_results": {"notes": ["By Löwdin's projections, Co's d orbitals hold 7.96 electrons, and dxy + dx²−y² − (dxz + dyz)/2 − dz² is +0.12, with z along the axis of Vzz. These counts move charge from anions to cations, so they compare only between sites with like neighbours, and to about 0.03 electron. A positive imbalance makes Vzz more positive, but uneven p orbitals, which aren't counted, often outweigh it.", "At Y and Ge, a coarser mesh of k-points may change the gradient by up to a quarter, or by 0.04 × 10²¹ V/m² where it is small.", "Where the asymmetry is near 1, Vzz's sign and axis say little.", "The remaining notes are on the crystal's structure and ground state.", "In its magnetic order, a distortion strains the crystal by up to 1.1%, which is averaged out in the structure that is given."]}, "run_times": {"this_property": ["r²SCAN single point with electric field gradients, 2 runs (10 atoms, spin-polarised): 79 s (1,152 k-points) and 3.5 min (2,400 k-points) on 16 vCPUs (Intel Xeon).", "r²SCAN single point (10 atoms, 600 k-points, spin-polarised): 54 s on 16 vCPUs (Intel Xeon).", "Together these used 91 vCPU-minutes."]}}